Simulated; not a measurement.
{"material": "amorphous SiO₂/largely crystalline HfO₂ with an oxide layer of 75% Sr and 25% Pr", "family": "dipole layers between amorphous silica and largely crystalline hafnia", "design": {"dopant": "Sr", "codopant": "Pr", "share": 25}, "added_cations_1e14_per_cm2": {"Pr": 1.81, "Sr": 5.44}, "method": "Learned potentials made this structure. NEP89 quenched the two films, and PET-MAD relaxed them, and then, with every mass set to 25 u, melted the middle of the stack at 5000 K, held it at 3200 K for 4.5 ps, cooled it to 1400 K in 9 ps and then to 100 K, and relaxed it. r²SCAN in our DFT code at 500 eV (PAW, Γ point, dipole correction) then relaxed it for up to 12 steps, towards 0.12 eV/Å. Atoms tagged 0 stayed where the potentials put them, and those tagged 2 moved as one body. The undoped stacks' and crystalline oxides' values were calculated beforehand in our DFT code, with the same PAW files. A threshold shift is the vacuum step of a blank, which is the same stack with a layer of HfO₂, less this stack's. The learned potential is poor for open 4f shells, so it melted La in place of Pr, and only the DFT relaxation tells the two apart. There Pr is trivalent, with its 4f electrons held in the core, so their levels are left out of the gap.", "check_against_measurements": "This method missed its check: for six elements, differences between mean shifts were 0.32 V off, where 0.25 was allowed and predicting no change gives 0.44. That supports a large change's direction, and not its size. The other quantities are unchecked. No measured shift was compared for Pr. Measured with Sr alone, in other stacks: the most negative of five caps of unknown dose (Kirsch et al., Applied Physics Letters, 2008), whose shifts were 0.25 to 0.6 V in size (Sivasubramani et al., VLSI Symposium 2007).", "limits": "There is no silicon channel, gate metal or fixed charge, and the layer was put at the interface by hand. The potentials have no explicit long-range electrostatics. PET-MAD's energies favour large dipoles more than r²SCAN's do, so it probably exaggerates differences between layers. The slab's free faces can set its gap. The melt's height is fixed by an assumed volume for each oxide, which the added thickness mostly repeats.", "note": "This is one small glass. Its step scatters from glass to glass by 0.6 to 1.2 V, depending on the layer, so only the mean of many is a prediction. A state's shares are as our DFT code divides it among the atoms, and another division would give other shares.", "caution": "Some of these results are doubtful; see the notes after them.", "zero_of_the_shifts": "The blank only adds HfO₂ to HfO₂, which should shift nothing, yet its vacuum step lies 0.26 ± 0.05 V from that of the stack with no layer, for an unknown cause. So the zero of these shifts is unsure by about that much, and those from the blank were mostly more negative than the measured ones.", "threshold_shift_of_all_cells_V": {"mean": -0.888, "standard_error": 0.077, "cells": 127, "mean_from_the_stack_with_no_layer": -0.621}, "r2SCAN": {"vacuum_step_hafnia_less_silica_eV": -1.496, "slab_gap_eV": 4.208, "highest_filled_state_shares": {"O": 0.95, "Si": 0.02, "Hf": 0.01, "Sr": 0.02, "Pr": 0.0}, "lowest_empty_state_shares": {"O": 0.39, "Si": 0.0, "Hf": 0.61, "Sr": 0.0, "Pr": 0.0}, "threshold_shift_V": 0.762, "largest_force_left_eV_per_angstrom": 0.094, "dopants": {"Pr": {"effective_coordination_number": 4.14, "oxygen_bond_angstrom": 2.333, "share_of_its_oxygens_on_Si": 0.89, "share_of_its_oxygens_on_Hf": 0.11}, "Sr": {"effective_coordination_number": 5.81, "oxygen_bond_angstrom": 2.551, "share_of_its_oxygens_on_Si": 0.52, "share_of_its_oxygens_on_Hf": 0.59}}, "Si_O_Si_bridges": 41, "oxygens_on_one_Si": 14, "O_O_bonds": 0}, "structure_from_the_learned_potentials": {"cell_angstrom": [10.5, 10.5, 29.0], "elements": "O O Si O O O O O O O Si O O O Si Si O O Si Si O O Si Si O O Si O Si Si O Si Si Si Si Si O Si Si O Si O Si O O O O O Si O O O O O O Si O O O O O O O Si O O Si O O O O O O Hf Hf Hf O O O Hf O O O O O Hf O O O Hf Hf Hf O O O Hf O O O O O Hf O O O O O O O Hf O O O O Hf O Hf O O Hf Hf O O O Hf O O O O O Hf O Hf Hf Hf Hf O Hf O O O Hf O Hf Sr O Sr O Pr O Pr Sr O Sr O O O Sr O Sr O", "tags": "10100010110100101111011010000011100011111111101011110000100000100001011122112221211122111112122221211212212122121111121221112222222111121112222111111111111111111", "positions_angstrom": [[8.94, 8.891, 9.957], [10.096, 2.97, 5.974], [10.354, 9.419, 10.629], [10.276, 7.886, 8.097], [8.275, 9.634, 7.454], [0.673, 5.413, 7.215], [8.315, 4.796, 10.256], [6.567, 9.819, 5.309], [0.965, 6.333, 9.676], [9.732, 6.267, 12.016], [7.968, 6.648, 6.323], [4.699, 6.908, 11.804], [10.433, 0.871, 7.518], [6.603, 4.826, 8.315], [5.323, 7.835, 10.596], [10.237, 1.318, 5.964], [0.515, 7.952, 15.016], [9.275, 2.203, 13.226], [8.876, 1.339, 11.946], [1.711, 3.918, 11.493], [8.426, 7.992, 5.467], [3.605, 1.147, 10.725], [5.508, 5.536, 12.291], [3.906, 7.888, 7.873], [1.735, 5.553, 11.986], [9.047, 0.356, 5.339], [1.273, 0.52, 8.349], [5.052, 3.951, 6.493], [8.095, 9.594, 5.841], [8.754, 8.41, 8.405], [5.83, 4.662, 10.943], [0.599, 6.549, 11.248], [3.231, 2.299, 9.699], [2.573, 0.771, 5.809], [4.541, 2.48, 6.944], [5.128, 10.182, 5.974], [0.68, 8.24, 11.43], [1.764, 9.061, 15.065], [6.29, 10.097, 12.511], [6.94, 9.092, 13.619], [6.843, 5.306, 9.847], [5.883, 9.222, 11.181], [4.578, 4.018, 14.689], [2.895, 3.737, 10.395], [1.82, 2.782, 12.616], [2.347, 10.496, 7.245], [6.844, 5.902, 13.113], [4.578, 6.407, 7.724], [9.396, 3.614, 9.979], [0.258, 3.906, 10.764], [6.573, 6.926, 10.043], [8.872, 2.179, 10.532], [7.896, 7.128, 7.892], [5.435, 1.147, 6.656], [3.135, 2.264, 6.148], [9.962, 4.317, 6.936], [7.389, 0.694, 12.06], [4.354, 2.448, 8.551], [2.32, 7.533, 7.634], [6.473, 6.124, 5.966], [8.878, 5.3, 6.213], [1.109, 0.936, 5.129], [4.232, 8.242, 9.441], [0.96, 6.769, 8.109], [9.624, 3.639, 8.383], [4.681, 8.892, 6.859], [5.628, 5.337, 7.116], [1.813, 1.893, 8.976], [3.78, 10.468, 5.05], [9.949, 0.043, 11.736], [1.377, 0.082, 14.672], [0.923, 10.006, 9.562], [5.742, 5.723, 21.939], [6.996, 2.221, 23.521], [8.57, 3.704, 18.436], [5.844, 2.484, 19.835], [8.465, 5.725, 22.126], [5.742, 2.222, 21.939], [5.704, 0.472, 23.896], [3.036, 7.676, 18.088], [5.703, 7.478, 23.895], [10.184, 0.487, 20.156], [4.826, 5.355, 15.578], [7.626, 1.992, 19.08], [0.45, 3.974, 23.887], [9.581, 7.474, 22.414], [10.094, 9.328, 18.034], [9.797, 7.479, 20.346], [4.516, 3.963, 20.334], [3.727, 0.396, 18.197], [8.824, 0.364, 18.268], [6.999, 9.22, 23.521], [6.76, 7.176, 19.225], [3.217, 2.224, 22.135], [5.745, 9.219, 21.937], [9.579, 3.974, 22.413], [0.45, 0.473, 23.888], [1.901, 6.377, 16.893], [8.466, 9.223, 22.127], [5.021, 2.469, 18.023], [5.835, 2.971, 14.747], [4.329, 7.476, 22.425], [3.142, 3.44, 15.153], [8.146, 7.472, 23.944], [2.891, 3.974, 23.947], [4.417, 7.543, 20.379], [5.703, 3.976, 23.896], [1.631, 7.19, 19.442], [8.144, 3.974, 23.939], [1.742, 9.222, 23.521], [9.665, 3.913, 20.274], [0.449, 7.474, 23.888], [8.535, 6.626, 15.487], [10.026, 2.256, 18.087], [5.431, 5.813, 19.863], [9.692, 5.493, 18.054], [0.766, 2.354, 19.708], [0.493, 5.718, 21.931], [0.186, 4.846, 15.116], [1.743, 5.721, 23.519], [6.998, 5.724, 23.52], [2.408, 9.535, 19.049], [7.565, 9.891, 19.367], [7.624, 3.664, 16.662], [9.58, 0.474, 22.415], [3.214, 9.226, 22.135], [2.89, 0.474, 23.95], [3.215, 5.725, 22.133], [0.489, 2.222, 21.933], [8.146, 0.472, 23.942], [4.331, 0.474, 22.426], [7.707, 0.663, 16.609], [10.425, 6.338, 16.278], [0.535, 9.046, 19.737], [5.943, 8.925, 19.732], [4.331, 3.976, 22.424], [6.837, 4.407, 19.27], [6.244, 1.958, 16.453], [1.588, 4.195, 19.497], [0.492, 9.219, 21.933], [8.463, 2.223, 22.127], [1.744, 2.223, 23.519], [2.889, 7.474, 23.948], [0.312, 5.722, 19.814], [8.221, 4.171, 14.168], [4.806, 8.974, 18.047], [4.976, 9.166, 15.202], [4.96, 0.179, 13.22], [2.783, 0.359, 12.586], [4.354, 6.091, 18.2], [8.692, 7.654, 13.476], [6.671, 6.037, 16.924], [4.434, 4.642, 13.147], [0.827, 2.45, 14.791], [2.866, 8.589, 13.931], [4.68, 0.652, 16.393], [2.283, 1.736, 18.565], [2.524, 6.077, 14.271], [2.651, 8.955, 16.461], [3.107, 4.107, 17.59], [4.829, 0.561, 19.977]]}, "structure_after_r2SCAN": {"cell_angstrom": [10.5, 10.5, 29.0], "elements": "O O Si O O O O O O O Si O O O Si Si O O Si Si O O Si Si O O Si O Si Si O Si Si Si Si Si O Si Si O Si O Si O O O O O Si O O O O O O Si O O O O O O O Si O O Si O O O O O O Hf Hf Hf O O O Hf O O O O O Hf O O O Hf Hf Hf O O O Hf O O O O O Hf O O O O O O O Hf O O O O Hf O Hf O O Hf Hf O O O Hf O O O O O Hf O Hf Hf Hf Hf O Hf O O O Hf O Hf Sr O Sr O Pr O Pr Sr O Sr O O O Sr O Sr O", "tags": "10100010110100101111011010000011100011111111101011110000100000100001011122112221211122111112122221211212212122121111121221112222222111121112222111111111111111111", "positions_angstrom": [[8.927, 8.903, 9.953], [10.096, 2.97, 5.974], [10.332, 9.44, 10.63], [10.276, 7.886, 8.097], [8.275, 9.634, 7.454], [0.673, 5.413, 7.215], [8.3, 4.815, 10.252], [6.567, 9.819, 5.309], [0.943, 6.335, 9.678], [9.699, 6.291, 12.017], [7.968, 6.648, 6.323], [4.656, 6.982, 11.764], [10.433, 0.871, 7.518], [6.603, 4.826, 8.315], [5.319, 7.89, 10.571], [10.237, 1.318, 5.964], [0.406, 8.077, 14.94], [9.227, 2.265, 13.194], [8.844, 1.373, 11.928], [1.702, 3.947, 11.468], [8.426, 7.992, 5.467], [3.556, 1.117, 10.66], [5.455, 5.616, 12.254], [3.906, 7.888, 7.873], [1.704, 5.571, 11.979], [9.047, 0.356, 5.339], [1.273, 0.52, 8.349], [5.052, 3.951, 6.493], [8.095, 9.594, 5.841], [8.754, 8.41, 8.405], [5.795, 4.711, 10.932], [0.559, 6.564, 11.243], [3.209, 2.306, 9.674], [2.573, 0.771, 5.809], [4.541, 2.48, 6.944], [5.128, 10.182, 5.974], [0.645, 8.256, 11.425], [1.637, 9.205, 15.014], [6.24, 10.161, 12.496], [6.859, 9.177, 13.63], [6.829, 5.334, 9.841], [5.886, 9.269, 11.165], [4.48, 4.192, 14.658], [2.885, 3.749, 10.374], [1.816, 2.797, 12.586], [2.347, 10.496, 7.245], [6.797, 5.984, 13.069], [4.578, 6.407, 7.724], [9.38, 3.632, 9.972], [0.241, 3.917, 10.763], [6.561, 6.961, 10.026], [8.855, 2.193, 10.508], [7.896, 7.128, 7.892], [5.435, 1.147, 6.656], [3.135, 2.264, 6.148], [9.962, 4.317, 6.936], [7.352, 0.745, 12.043], [4.354, 2.448, 8.551], [2.32, 7.533, 7.634], [6.473, 6.124, 5.966], [8.878, 5.3, 6.213], [1.109, 0.936, 5.129], [4.232, 8.284, 9.42], [0.96, 6.769, 8.109], [9.624, 3.639, 8.383], [4.681, 8.892, 6.859], [5.628, 5.337, 7.116], [1.793, 1.918, 8.941], [3.78, 10.468, 5.05], [9.908, 0.062, 11.735], [1.244, 0.215, 14.61], [0.909, 10.026, 9.574], [5.536, 5.963, 21.884], [6.791, 2.461, 23.466], [8.38, 3.924, 18.389], [5.643, 2.716, 19.783], [8.259, 5.965, 22.071], [5.537, 2.462, 21.884], [5.499, 0.712, 23.841], [2.87, 7.887, 18.067], [5.497, 7.718, 23.84], [9.971, 0.72, 20.116], [4.763, 5.544, 15.509], [7.414, 2.21, 19.011], [0.244, 4.214, 23.832], [9.375, 7.713, 22.359], [9.92, 9.576, 17.983], [9.598, 7.717, 20.291], [4.317, 4.199, 20.278], [3.538, 0.618, 18.154], [8.639, 0.588, 18.225], [6.793, 9.46, 23.466], [6.575, 7.417, 19.2], [3.011, 2.464, 22.08], [5.54, 9.458, 21.882], [9.374, 4.213, 22.358], [0.245, 0.713, 23.833], [1.768, 6.55, 16.862], [8.261, 9.462, 22.072], [4.818, 2.666, 17.983], [5.702, 3.106, 14.712], [4.123, 7.716, 22.37], [3.034, 3.66, 15.143], [7.941, 7.711, 23.889], [2.686, 4.213, 23.892], [4.205, 7.765, 20.315], [5.498, 4.216, 23.841], [1.419, 7.416, 19.379], [7.938, 4.213, 23.884], [1.536, 9.462, 23.466], [9.456, 4.15, 20.227], [0.244, 7.713, 23.833], [8.438, 6.761, 15.448], [9.832, 2.476, 18.045], [5.252, 6.043, 19.803], [9.51, 5.698, 17.996], [0.566, 2.586, 19.66], [0.287, 5.957, 21.876], [0.079, 4.945, 15.11], [1.537, 5.961, 23.464], [6.793, 5.963, 23.466], [2.222, 9.762, 19.003], [7.362, 10.121, 19.307], [7.445, 3.864, 16.623], [9.374, 0.714, 22.36], [3.009, 9.466, 22.08], [2.685, 0.714, 23.895], [3.01, 5.965, 22.078], [0.284, 2.461, 21.878], [7.94, 0.712, 23.887], [4.125, 0.714, 22.371], [7.545, 0.846, 16.543], [10.31, 6.463, 16.218], [0.347, 9.279, 19.685], [5.75, 9.161, 19.695], [4.126, 4.216, 22.369], [6.649, 4.629, 19.223], [6.08, 2.144, 16.438], [1.378, 4.421, 19.462], [0.286, 9.458, 21.878], [8.257, 2.462, 22.072], [1.538, 2.463, 23.464], [2.683, 7.713, 23.893], [0.098, 5.961, 19.762], [8.141, 4.246, 14.132], [4.629, 9.207, 18.009], [4.88, 9.333, 15.209], [4.915, 0.267, 13.189], [2.736, 0.47, 12.587], [4.202, 6.313, 18.13], [8.591, 7.72, 13.426], [6.561, 6.277, 16.875], [4.352, 4.76, 13.104], [0.754, 2.576, 14.732], [2.777, 8.744, 13.914], [4.512, 0.847, 16.351], [2.081, 1.954, 18.526], [2.445, 6.243, 14.236], [2.485, 9.131, 16.431], [2.932, 4.325, 17.572], [4.625, 0.793, 19.943]]}, "notes_on_the_results": {"known_limit": "Where our DFT code holds a lanthanide's 4f shell in the core, it uses pslibrary's PAW files with an added f projector. That projector was set by agreement with VASP, so a repeat in VASP isn't wholly independent. "}, "run_times": ["melt and quench of 2 cells with the learned potential PET-MAD, 64 runs (161 atoms): 2,069 to 5,123 s each on 4 vCPUs (AMD EPYC, Intel Xeon).", "r²SCAN relaxation in our DFT code, 127 runs (161 atoms): 134 to 1,292 s each on 16 vCPUs (AMD EPYC, Intel Xeon).", "HSE06 single point in our DFT code, 4 runs (161 atoms): 418 to 782 s each on 16 vCPUs (AMD EPYC, Intel Xeon)."]}